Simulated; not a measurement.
{"series": "Capture at the (-1/-2) level of defects on a site of B in cubic BN", "what_changes": "the atom that is put in", "about": "These values are gathered from the members' own records, and the series may have further members that aren't given here. A pair of members is compared in the methods that have both. The methods disagree on it if two put it in opposite orders, each by more than any stated margin, and it's otherwise too close to tell if one is within that margin. Signs are counted likewise. A percentage is null where the mean size is within the margin. Agreement between methods doesn't show that they're right.", "quantities": [{"quantity": "the level above the valence band, in eV", "methods_and_checks": ["DFT, in supercells of 120 to 224 sites, with the screened hybrid HSE06, r²SCAN with 1/ε∞ of exact exchange (DD-r²SCAN), the middle-range hybrid HISS and plain r²SCAN. Each has its own band edges and its own curves, along the line between the two charges' minima. A small v is a vacancy. HSE06's levels passed their lab check, missing 55 measured ones, mostly in Si, Ge and GaN, by 0.13 eV on average (10% of the gap), while HISS's and r²SCAN's failed it. HSE06's differences within a host missed by 0.14 eV, nearly their own mean size, its only three in oxides were about 0.4 eV too shallow, and no gate oxide or silicon nitride was checked."], "members": [{"member": "v_B", "note": "Its own record has further notes.", "HSE06": 2.86, "DD-r²SCAN": 3.24, "HISS": 3.22, "r²SCAN": 2.36}, {"member": "Cr_B", "note": "Its own record has further notes.", "HSE06": 5.68, "DD-r²SCAN": 6.18, "HISS": 6.36, "r²SCAN": 4.99}, {"member": "Ni_B", "HSE06": 5.12, "DD-r²SCAN": 5.76, "HISS": 5.62, "r²SCAN": 4.44}, {"member": "Cu_B", "HSE06": 3.76, "DD-r²SCAN": 4.26, "HISS": 4.21, "r²SCAN": 3.14}], "agreement": {"margin": 0.03, "all methods": {"on_each_member's_sign": {"agree": 4, "disagree": 0}, "on_each_pair's_order": {"agree": 6, "disagree": 0}}, "DD-r²SCAN against HSE06": {"on_each_member's_sign": {"agree": 4, "disagree": 0}, "on_each_pair's_order": {"agree": 6, "disagree": 0}, "mean_difference": 0.505, "mean_absolute_difference_as_percent_of_the_mean_size": 11.6, "mean_absolute_difference_in_changes_between_members_as_percent_of_their_mean_size": 7.9}, "HISS against HSE06": {"on_each_member's_sign": {"agree": 4, "disagree": 0}, "on_each_pair's_order": {"agree": 6, "disagree": 0}, "mean_difference": 0.498, "mean_absolute_difference_as_percent_of_the_mean_size": 11.4, "mean_absolute_difference_in_changes_between_members_as_percent_of_their_mean_size": 10.3}, "r²SCAN against HSE06": {"on_each_member's_sign": {"agree": 4, "disagree": 0}, "on_each_pair's_order": {"agree": 6, "disagree": 0}, "mean_difference": -0.622, "mean_absolute_difference_as_percent_of_the_mean_size": 14.3, "mean_absolute_difference_in_changes_between_members_as_percent_of_their_mean_size": 6.4}}}, {"quantity": "the mean of the two charges' relaxation energies, in eV", "methods_and_checks": ["DFT, in supercells of 120 to 224 sites, with the screened hybrid HSE06, r²SCAN with 1/ε∞ of exact exchange (DD-r²SCAN), the middle-range hybrid HISS and plain r²SCAN. Each has its own band edges and its own curves, along the line between the two charges' minima. A small v is a vacancy. These missed their lab check: 20 in HSE06, mostly in GaN, were too large by 0.17 eV on average (53% of their mean), as an offset and not a factor, though changes within a host were good to 28%."], "members": [{"member": "v_B", "note": "Its own record has further notes.", "HSE06": 0.49, "DD-r²SCAN": 0.55, "HISS": 0.61, "r²SCAN": 0.36}, {"member": "Cr_B", "note": "Its own record has further notes.", "HSE06": 0.42, "DD-r²SCAN": 0.44, "HISS": 0.47, "r²SCAN": 0.38}, {"member": "Ni_B", "HSE06": 0.44, "DD-r²SCAN": 0.47, "HISS": 0.47, "r²SCAN": 0.43}, {"member": "Cu_B", "HSE06": 0.44, "DD-r²SCAN": 0.45, "HISS": 0.47, "r²SCAN": 0.41}], "agreement": {"margin": 0.03, "all methods": {"on_each_member's_sign": {"agree": 4, "disagree": 0}, "on_each_pair's_order": {"agree": 0, "disagree": 2, "too_close_to_tell": 4}}, "DD-r²SCAN against HSE06": {"on_each_member's_sign": {"agree": 4, "disagree": 0}, "on_each_pair's_order": {"agree": 3, "disagree": 0, "too_close_to_tell": 3}, "mean_difference": 0.03, "mean_absolute_difference_as_percent_of_the_mean_size": 6.7, "mean_absolute_difference_in_changes_between_members_as_percent_of_their_mean_size": 76.2}, "HISS against HSE06": {"on_each_member's_sign": {"agree": 4, "disagree": 0}, "on_each_pair's_order": {"agree": 3, "disagree": 0, "too_close_to_tell": 3}, "mean_difference": 0.0575, "mean_absolute_difference_as_percent_of_the_mean_size": 12.8, "mean_absolute_difference_in_changes_between_members_as_percent_of_their_mean_size": 138.1}, "r²SCAN against HSE06": {"on_each_member's_sign": {"agree": 4, "disagree": 0}, "on_each_pair's_order": {"agree": 0, "disagree": 2, "too_close_to_tell": 4}, "mean_difference": -0.0525, "mean_absolute_difference_as_percent_of_the_mean_size": 11.7, "mean_absolute_difference_in_changes_between_members_as_percent_of_their_mean_size": 176.2}}}, {"quantity": "the classical barrier to capturing an electron, in eV, where the level is in the gap and the curves give one under 2.5", "methods_and_checks": ["DFT, in supercells of 120 to 224 sites, with the screened hybrid HSE06, r²SCAN with 1/ε∞ of exact exchange (DD-r²SCAN), the middle-range hybrid HISS and plain r²SCAN. Each has its own band edges and its own curves, along the line between the two charges' minima. A small v is a vacancy. These missed their lab check: half of 16 in HSE06 were 0.12 to 2.3 eV where the measured activation energy is under 0.09, so a high one doesn't show that the real capture is slow."], "members": [{"member": "v_B", "note": "Its own record has further notes. HSE06's is over 2.5."}, {"member": "Cr_B", "note": "Its own record has further notes.", "HSE06": 0.06, "DD-r²SCAN": 0.0, "HISS": 0.02, "r²SCAN": 0.09}, {"member": "Ni_B", "HSE06": 0.03, "r²SCAN": 0.01}, {"member": "Cu_B"}]}]}